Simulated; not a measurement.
{"material": "amorphous Hf₂Sc₂O₇ on 4H-SiC", "family": "amorphous insulators on GaN and silicon carbide", "design": {"channel": "4H-SiC", "host": "Sc", "guest": "Hf", "share": 0.5, "nitrogen": 0}, "what": "band alignment of amorphous Hf₂Sc₂O₇ on 4H-SiC(0001)", "method": "The line-up is the mean of 10 stacks in r²SCAN, and the insulator's edges are the median of 6 vibrating cells in dielectric-dependent PBE0. All were quenched with the learned potential PET-MAD. The channel's edges are HSE06's, with spin–orbit coupling. The code is our DFT code, but for the channel's lattice and spin–orbit shift and the permittivity, which are VASP's. The interfaces are abrupt, with no interlayer. A stack has a gap if r²SCAN gives it over 0.3 eV at its one k-point. The others are averaged in, and the barriers are unsound if they are the majority. The optical permittivity is from r²SCAN in VASP.", "check_against_measurements": {"summary": "Barriers for holes were compared with 18 photoemission values from three groups, mostly of simple oxides on GaN. A change of insulator within one group's values was 0.63 eV off, against 1.03 eV for predicting no change, but among the metal oxides alone it was hardly better than predicting no change. Barriers for electrons failed the same check (1.6 eV off, no better than no change), and oxynitrides, the interface's own dipole and the other properties are unchecked.", "properties": {"barrier for holes": {"bar": "missed, with an error in a change of 0.63 eV, where 0.5 was allowed and predicting no change gives 1.03", "least_change_taken_as_resolved": "0.65 eV"}}, "failed": {"barrier for electrons": "an error in a change of 1.63 eV, against a bar of 0.50 and 1.60 for predicting no change"}}, "known_limit": "Against 12 measured cases on GaN and SiC, ten of this method's conduction edges were within about 0.8 eV, as often high as low. MgO's was about 3 eV too low, and that of an oxide of Al and Ti 1.5 eV too high. So a change in the barrier for electrons between insulators was no better than predicting none.", "caveats": ["By our own rule, a cell is partly crystallised if its cations' strongest Bragg peak is over half a perfect crystal's. Glassy ones have 0.15 to 0.4 of it, and some lie between.", "The hybrid's gaps of these glasses can miss those of real films by about 2 eV either way. Silica's is 9.9 eV against a measured 8.9 (Afanas'ev and Stesmans, 2000), and MgO's barriers on GaN are 2.3 eV for holes and 0.1 for electrons, against a measured 1.2 and 2.8 (Supardan and colleagues, 2019)."], "against_photoemission": "This very pair wasn't compared. In the check's Al₂Hf₂O₇ on 4H-SiC, the insulator's conduction edge over the channel's valence edge is 0.24 eV below one group's measured value, and the barrier for holes is 1.01 eV above one group's measured value. In the check's HfO₂ on 4H-SiC, the insulator's conduction edge over the channel's valence edge is 0.23 eV above one group's measured value, and the barrier for holes is 0.57 eV above one group's measured value. This design may miss by another amount.", "percent_of_stacks_with_a_gap": 100.0, "channel_gap_ev": 3.137, "values": {"electron_barrier_ev": 0.859, "hole_barrier_ev": 2.083, "insulator_gap_ev": 6.079, "density_g_cm3": 6.481, "optical_permittivity": 4.061}, "standard_errors_of_sampling": {"electron_barrier_ev": 0.129, "hole_barrier_ev": 0.125, "insulator_gap_ev": 0.112, "density_g_cm3": 0.077, "optical_permittivity": 0.044}, "partly_crystallised_but_counted_with_the_rest": {"stacks": "1 of 10", "cells_of_the_glass": "0 of 6"}, "definitions": "The barrier for holes is the channel's valence edge less the insulator's, and that for electrons is the insulator's conduction edge less the channel's. By our own rule, the glass's valence edge passes over one filled level for every 20 anions, which in oxides usually puts it 0.2 to 0.7 eV under the highest, and with nitrogen can put it further. Its conduction edge passes over up to as many empty levels that are spread over fewer than ten atoms.", "run_times": ["r²SCAN and HSE06 on the channel's crystal in our DFT code (8 atoms): 8 s on 16 vCPUs (Intel Xeon).", "melt, quench and vibrations of the glass with PET-MAD, 6 runs (99 atoms): 1,914 to 2,050 s each on 4 vCPUs (AMD EPYC).", "r²SCAN relaxation of the glass in our DFT code, 6 runs (99 atoms): 105 to 473 s each on 16 vCPUs (AMD EPYC, Intel Xeon).", "levels of the glass in our DFT code, once with HSE06 and twice with dielectric-dependent PBE0, 6 runs (99 atoms): 345 to 867 s each on 16 vCPUs (AMD EPYC, Intel Xeon).", "melt and quench of the insulator on the channel with PET-MAD, 10 runs (279 atoms): 714 to 1,307 s each on 16 vCPUs (AMD EPYC, Intel Xeon).", "r²SCAN relaxation of the stack in our DFT code, 10 runs (375 atoms): 202 to 486 s each on 16 vCPUs (AMD EPYC)."]}